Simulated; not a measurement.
{"series": "Loss of NHMe2 from MF4(NHMe2) as a neutral molecule, in the gas", "what_changes": "the central atom, M", "about": "These values are gathered from the members' own records, and the series may have further members that aren't given here. A pair of members is compared in the methods that have both. The methods disagree on it if two put it in opposite orders, each by more than any stated margin, and it's otherwise too close to tell if one is within that margin. Signs are counted likewise. A percentage is null where the mean size is within the margin. Agreement between methods doesn't show that they're right.", "quantities": [{"quantity": "the reaction's enthalpy at 298 K, in kJ/mol", "methods_and_checks": ["Single points, in Gaussian bases, on PBE0-D3(BJ) structures, with shared vibrational and spin–orbit terms. CCSD(T) is in a triple-zeta basis, with MP2's correction to quadruple zeta. A member may never have been made. The check that follows covers only the members that are marked as within it. On 25 measured binding enthalpies of neutral ligands (mostly CO on transition metals, and amines and ethers on group 13), ωB97M-V is off by a mean of 13 kJ/mol (12%), and misses the marks that were set beforehand."], "members": [{"member": "TiF4(NHMe2)", "ωB97M-V": 91.6, "PBE0-D3(BJ)": 87.6, "r²SCAN-D4": 92.4, "ωB97M(2)": 94.7, "CCSD(T)": 102.7}, {"member": "ZrF4(NHMe2)", "ωB97M-V": 109.5, "PBE0-D3(BJ)": 102.7, "r²SCAN-D4": 106.2, "ωB97M(2)": 111.5, "CCSD(T)": 115.7}, {"member": "HfF4(NHMe2)", "ωB97M-V": 116.6, "PBE0-D3(BJ)": 108.5, "r²SCAN-D4": 112.7, "ωB97M(2)": 119.9, "CCSD(T)": 119.1}, {"member": "SiF4(NHMe2)", "ωB97M-V": 56.0, "PBE0-D3(BJ)": 53.1, "r²SCAN-D4": 56.9, "ωB97M(2)": 53.3, "CCSD(T)": 50.2}, {"member": "GeF4(NHMe2)", "ωB97M-V": 94.5, "PBE0-D3(BJ)": 90.0, "r²SCAN-D4": 98.8, "ωB97M(2)": 93.5, "CCSD(T)": 93.6}, {"member": "SnF4(NHMe2)", "ωB97M-V": 138.9, "PBE0-D3(BJ)": 134.5, "r²SCAN-D4": 143.0, "ωB97M(2)": 139.9, "CCSD(T)": 141.5}], "agreement": {"margin": 4.0, "all methods": {"on_each_member's_sign": {"agree": 6, "disagree": 0}, "on_each_pair's_order": {"agree": 13, "disagree": 1, "too_close_to_tell": 1}}, "PBE0-D3(BJ) against ωB97M-V": {"on_each_member's_sign": {"agree": 6, "disagree": 0}, "on_each_pair's_order": {"agree": 14, "disagree": 0, "too_close_to_tell": 1}, "mean_difference": -5.12, "mean_absolute_difference_as_percent_of_the_mean_size": 5.1, "mean_absolute_difference_in_changes_between_members_as_percent_of_their_mean_size": 6.8}, "r²SCAN-D4 against ωB97M-V": {"on_each_member's_sign": {"agree": 6, "disagree": 0}, "on_each_pair's_order": {"agree": 14, "disagree": 0, "too_close_to_tell": 1}, "mean_difference": 0.483, "mean_absolute_difference_as_percent_of_the_mean_size": 2.8, "mean_absolute_difference_in_changes_between_members_as_percent_of_their_mean_size": 12.5}, "ωB97M(2) against ωB97M-V": {"on_each_member's_sign": {"agree": 6, "disagree": 0}, "on_each_pair's_order": {"agree": 14, "disagree": 0, "too_close_to_tell": 1}, "mean_difference": 0.95, "mean_absolute_difference_as_percent_of_the_mean_size": 2.2, "mean_absolute_difference_in_changes_between_members_as_percent_of_their_mean_size": 8.6}, "CCSD(T) against ωB97M-V": {"on_each_member's_sign": {"agree": 6, "disagree": 0}, "on_each_pair's_order": {"agree": 13, "disagree": 0, "too_close_to_tell": 2}, "mean_difference": 2.62, "mean_absolute_difference_as_percent_of_the_mean_size": 4.8, "mean_absolute_difference_in_changes_between_members_as_percent_of_their_mean_size": 21.0}}}, {"quantity": "the length of the bond that breaks, in Å", "methods_and_checks": ["Relaxed in PBE0-D3(BJ), in the DFT code. On 33 measured gas-phase bond lengths, PBE0-D3(BJ) is off by a mean of 0.009 Å (0.5%), and passes the marks that were set beforehand."], "members": [{"member": "TiF4(NHMe2)", "PBE0-D3(BJ)": 2.294}, {"member": "ZrF4(NHMe2)", "PBE0-D3(BJ)": 2.442}, {"member": "HfF4(NHMe2)", "PBE0-D3(BJ)": 2.413}, {"member": "SiF4(NHMe2)", "PBE0-D3(BJ)": 2.066}, {"member": "GeF4(NHMe2)", "PBE0-D3(BJ)": 2.104}, {"member": "SnF4(NHMe2)", "PBE0-D3(BJ)": 2.25}]}]}